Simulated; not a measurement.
{"material": "amorphous Sn₇₂In₂₃Ga₅ oxide", "nominal_atomic_percent": {"Ga": 1.75, "In": 8.04, "O": 65.03, "Sn": 25.17}, "how_its_cells_were_made": "The learned potential PET-MAD-S 1.6 cooled 6 melts of about 101 atoms (starting temperature 3300 to 3800 K) at 72 to 250 K/ps, with its pressure corrected to DFT's, to 45% of their starting temperature, and then to 300 K in a few ps. VASP, in r²SCAN+rVV10 without spin, then relaxed each glass's atoms and volume at 0 K. Springs kept the hot anions from pairing. So fast a quench leaves more disorder than a real glass has, and the composition may really crystallise or unmix.", "cells": 6, "density": {"method": "The volume that VASP's r²SCAN+rVV10 gave after the learned potential's quench.", "known_error": "It was 4% from the measured density (root mean square) in 45 oxide glasses and dense films.", "g_per_cm3": 6.55}, "thermal_conductivity": {"method": "Calculated by the harmonic theory of Allen and Feldman, in r²SCAN+rVV10 without spin, by our plane-wave PAW DFT code. That relaxed each cell's atoms again at its volume, to 0.003 eV/Å, and found its force constants by perturbation theory, at 500 eV and Γ. They were interpolated to 4×4×4 wavevectors, with the long-ranged forces of the Born charges. A mode's diffusivity sums its couplings to the others by the heat flux, and we gave that sum's delta function a Gaussian's standard deviation of 1 to 1.1 meV, which is four spacings of the lower half of the modes. The modes have Bose–Einstein statistics, and the structure is frozen at every temperature. Anharmonicity, the long free paths of sound waves, any electrons' heat and a film's interfaces are left out.", "known_error": "It usually reads low, and it failed its check on films. For about 55 bulk oxide glasses at room temperature, it gave a median 0.8 of the measured value, and 0.65 to 1.1 for eight in ten. About a quarter of those were measured as diffusivities, which we multiplied by our own heat capacities. For 19 oxide and nitride films the median was 0.8 too, but that range was 0.5 to 1.6, and it predicted the changes between one laboratory's films no better than assuming none. In–Zn and In–Ga–Zn oxides read 0.45 to 0.75, and no oxide of Hf or Zr could be checked. Other temperatures are nearly unchecked, and the cold values can be much lower still, as Si₃N₄'s was at 100 K.", "numerical_tests": "In tests on three to fourteen oxide cells each, other k-points, a higher cutoff or HSE06 moved the value at 300 K by under 2%. Twice the atoms moved Al₂O₃'s by 2%, and SiO₂'s by −1 ± 8%. VASP's force constants, with our own sum, agreed within 3% in two cells.", "at_300_k_w_per_m_k": 0.786, "its_standard_error_over_the_cells": 0.01, "by_cell_at_300_k_w_per_m_k": {"1": 0.788, "2": 0.764, "3": 0.83, "4": 0.794, "5": 0.801, "6": 0.736}, "thermal_diffusivity_at_300_k_mm2_per_s": 0.321, "by_temperature_w_per_m_k": {"100 K": 0.423, "150 K": 0.565, "200 K": 0.665, "250 K": 0.736, "300 K": 0.786, "400 K": 0.847, "500 K": 0.881, "600 K": 0.902}}, "minimum_thermal_conductivity": {"method": "Cahill and Pohl's formula, for comparison, with the speeds of sound from Voigt's averages of VASP's r²SCAN+rVV10 elastic constants. For those a learned potential proposed how the ions follow a strain.", "known_error": "For about 75 oxides and nitrides, the value at 300 K was a median 1.0 times the measured one, and 0.7 to 1.6 for eight in ten. Such cells' Young's moduli average about a fifth under the measured ones, so the speeds are probably a tenth low.", "longitudinal_and_transverse_speeds_km_per_s": [5.24, 2.67], "at_300_k_w_per_m_k": 0.95, "at_high_temperature_w_per_m_k": 1.1}, "thermodynamics": {"method": "Our harmonic sums over the same r²SCAN+rVV10 modes of our DFT code, at constant volume.", "known_error": "They weren't checked against measurements. They leave out anharmonicity, expansion, the glass transition and the configurational entropy.", "heat_capacity_j_per_g_k": {"100 K": 0.158, "150 K": 0.235, "200 K": 0.295, "250 K": 0.34, "300 K": 0.373, "400 K": 0.416, "500 K": 0.44, "600 K": 0.454}, "vibrational_entropy_at_300_k_j_per_k_and_mole_of_atoms": 20.1, "zero_point_energy_mev_per_atom": 67.4}, "vibrations": {"method": "Our sums over the same harmonic r²SCAN+rVV10 modes and Allen–Feldman diffusivities of our DFT code, with the cells pooled. A participation ratio is 1 where all atoms share a mode's energy equally.", "known_error": "They weren't checked against measurements. In four cells of various glasses, VASP's wavenumbers agreed within about 5 cm⁻¹ (root mean square). So small a cell describes the lowest band poorly, and overstates a localised mode's participation ratio.", "columns": ["per cent of the modes", "their mean diffusivity in mm²/s", "per cent of the conductivity at 300 K", "their mean participation ratio at Γ", "per cent of the infrared intensity at Γ, by the Born charges of every cell"], "by_wavenumber_per_cm": {"0 to 50": [1.5, 0.933, 5.7, 0.15, 0.2], "50 to 100": [7.5, 0.5, 15.2, 0.26, 0.9], "100 to 150": [10.3, 0.434, 17.8, 0.31, 1.7], "150 to 200": [9.7, 0.385, 14.4, 0.37, 4.1], "200 to 250": [9.5, 0.314, 11.1, 0.39, 6.3], "250 to 300": [8.3, 0.245, 7.2, 0.37, 8.0], "300 to 350": [6.0, 0.202, 4.1, 0.33, 8.7], "350 to 400": [5.5, 0.197, 3.4, 0.26, 9.1], "400 to 450": [5.9, 0.222, 3.8, 0.25, 11.1], "450 to 500": [6.5, 0.256, 4.5, 0.27, 12.1], "500 to 550": [6.1, 0.268, 4.0, 0.27, 13.1], "550 to 600": [5.5, 0.262, 3.3, 0.25, 9.4], "600 to 650": [5.4, 0.228, 2.5, 0.24, 5.9], "650 to 700": [5.0, 0.2, 1.8, 0.19, 4.3], "700 to 750": [4.1, 0.123, 0.8, 0.12, 2.8], "750 to 800": [2.4, 0.058, 0.2, 0.06, 1.6], "800 to 850": [0.7, 0.018, 0.0, 0.02, 0.8], "850 to 900": [0.1, 0.013, 0.0, 0.02, 0.1]}}, "dielectric_response": {"method": "Perturbation theory in r²SCAN+rVV10 by our DFT code, on a shifted 2×2×2 mesh, with the ions' part from the harmonic modes at Γ. One soft mode can dominate that part in a cell, so these are medians over every cell.", "known_error": "These weren't themselves checked against measurements. In 356 oxide cells both constants were a median 2% above those of a method in VASP, whose static constant erred by about 25% against measured oxides. That one was 1.6 to 1.8 times too high for five of nine films with much La or Zr, and only 0.4 to 0.6 of the four highest measured constants, those of Nb₂O₅, SrTa₂O₆, LaLuO₃ and a bismuth borate.", "electronic_dielectric_constant": 4.3, "static_dielectric_constant": 14.1, "mean_born_charges_e": {"Ga": 3.04, "In": 3.38, "O": -2.09, "Sn": 4.1}}, "notes_on_the_results": {"remarks": ["1 of the 6 melts showed Bragg peaks at first, and ended amorphous only when cooled again, faster."]}, "run_times": ["r²SCAN+rVV10 relaxation, perturbation theory with a field and Allen–Feldman sums in our DFT code, 6 runs (100 to 103 atoms): 632 to 1,195 s each on 16 vCPUs (AMD EPYC)."]}